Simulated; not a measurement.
{"formula": "Ba2CuZn4Ga3", "space_group": "P-4m2", "property": "electric field gradients and quadrupole couplings", "method": {"name": "r²SCAN", "program": "dft", "known_error": "In our tests on 74 crystals, 83 quadrupole couplings of various elements lay typically 10% from the measured ones, and within 25% four times in five, though small ones can be far off."}, "notes": ["The gradients are for atoms at rest. Vzz is the tensor's principal value of largest size. A coupling is the size of eQVzz/h, for the isotope's tabulated quadrupole moment Q (Stone, IAEA, INDC(NDS)-0833, 2021). A site's number counts its element's sites in the structure's order."], "values": {"sites": {"Ba": {"Vzz_1e21_V_per_m2": -3.62, "asymmetry": 0.45, "isotope": "137Ba", "quadrupole_coupling_size_MHz": 20.6, "highest_NQR_line_MHz": 10.7}, "Cu": {"Vzz_1e21_V_per_m2": 5.17, "asymmetry": 0.0, "Vzz_axis": "along c", "isotope": "63Cu", "quadrupole_coupling_size_MHz": 27.5, "highest_NQR_line_MHz": 13.7}, "Zn1": {"Vzz_1e21_V_per_m2": -1.58, "asymmetry": 0.0, "isotope": "67Zn", "quadrupole_coupling_size_MHz": 4.66, "highest_NQR_line_MHz": 1.4}, "Zn2": {"Vzz_1e21_V_per_m2": -1.42, "asymmetry": 0.0, "isotope": "67Zn", "quadrupole_coupling_size_MHz": 4.18, "highest_NQR_line_MHz": 1.25}, "Zn3": {"Vzz_1e21_V_per_m2": 3.22, "asymmetry": 0.78, "isotope": "67Zn", "quadrupole_coupling_size_MHz": 9.49, "highest_NQR_line_MHz": 2.6}, "Ga1": {"Vzz_1e21_V_per_m2": -2.26, "asymmetry": 0.0, "isotope": "69Ga", "quadrupole_coupling_size_MHz": 9.34, "highest_NQR_line_MHz": 4.67}, "Ga2": {"Vzz_1e21_V_per_m2": 2.26, "asymmetry": 0.19, "isotope": "69Ga", "quadrupole_coupling_size_MHz": 9.35, "highest_NQR_line_MHz": 4.71}}}, "structure": {"cell": {"a": 4.499, "c": 10.629}, "sites": [["Ba", "2g", 0, 0.5, 0.2464], ["Cu", "1a", 0, 0, 0], ["Zn", "1c", 0.5, 0.5, 0.5], ["Zn", "1d", 0, 0, 0.5], ["Zn", "2g", 0, 0.5, 0.8847], ["Ga", "1b", 0.5, 0.5, 0], ["Ga", "2g", 0, 0.5, 0.6285]], "relaxed_in": "r²SCAN", "starting_structure": "a calculated one from the Alexandria database"}, "ground_state": {"method": "r²SCAN", "program": "dft", "energy_above_hull_meV_per_atom": 72, "magnetic_order": "none"}, "notes_on_the_results": {"notes": ["By Löwdin's projections, Cu's d orbitals hold 9.81 electrons, and dxy + dx²−y² − (dxz + dyz)/2 − dz² is −0.01, with z along the axis of Vzz. These counts move charge from anions to cations, so they compare only between sites with like neighbours, and to about 0.03 electron. A positive imbalance makes Vzz more positive, but uneven p orbitals, which aren't counted, often outweigh it.", "At Ba, Zn1, Zn2, Zn3, Ga1 and Ga2, a coarser mesh of k-points may change the gradient by up to a quarter, or by 0.04 × 10²¹ V/m² where it is small."]}, "run_times": {"this_property": ["r²SCAN single point with electric field gradients (10 atoms, 1,960 k-points): 30 s on 16 vCPUs (Intel Xeon).", "r²SCAN single point with electric field gradients (10 atoms, 864 k-points): 90 s on 4 vCPUs (Intel Xeon).", "r²SCAN single point (10 atoms, 384 k-points): 55 s on 4 vCPUs (Intel Xeon).", "Together these used 18 vCPU-minutes."]}}